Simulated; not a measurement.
{"formula": "Ta2Ru6C", "space_group": "Fm-3m", "property": "Mössbauer parameters", "of": {"nucleus": "99Ru"}, "method": {"name": "r²SCAN", "program": "dft", "known_error": "In our tests its isomer shifts missed 11 measured ones by 0.06 mm/s on average, of a range of 1.9."}, "notes": ["The parameters are for atoms at rest. Velocities are for the γ ray of 89.4 keV. The coupling is eQVzz, for the excited level's tabulated quadrupole moment Q of +231 mb (Stone, IAEA, INDC(NDS)-0833, 2021).", "The isomer shift is against Ru metal, from the density at the nucleus by a straight line that is fitted to the measured shifts of 11 sites. Four of those are complex ions, which we calculated in salts of our own choice. We haven't compared this nucleus's calculated couplings with measured ones.", "Spin–orbit coupling is left out, which can move the gradients at and beside Ta. In our tests it moved some heavy elements' by next to nothing, and Bi's in Bi₂Se₃ by over half."], "values": {"sites": {"Ru": {"isomer_shift_mm_per_s": -0.07, "quadrupole_coupling_mm_per_s": -0.31, "Vzz_1e21_V_per_m2": -4.01, "asymmetry": 0, "Vzz_axis": "along ⟨100⟩ (towards a neighbouring C)"}}}, "structure": {"cell": {"a": 7.871}, "sites": [["Ta", "8c", 0.25, 0.25, 0.25], ["Ru", "24e", 0.2555, 0, 0], ["C", "4a", 0, 0, 0]], "relaxed_in": "r²SCAN", "starting_structure": "a guess, made by putting other elements into another crystal's structure, and relaxing or resizing it with learned potentials"}, "ground_state": {"method": "r²SCAN", "program": "dft", "energy_above_hull_meV_per_atom": 0, "magnetic_order": "none"}, "notes_on_the_results": {"notes": ["By Löwdin's projections, Ru's d orbitals hold 7.25 electrons, and dxy + dx²−y² − (dxz + dyz)/2 − dz² is +0.18, with z along the axis of Vzz. These counts move charge from anions to cations, so they compare only between sites with like neighbours, and to about 0.03 electron. A positive imbalance makes Vzz more positive, but uneven p orbitals, which aren't counted, often outweigh it."]}, "run_times": {"this_property": ["r²SCAN single point with electric field gradients, 2 runs (9 atoms): 11 s (12×12×12 k-mesh) and 16 s (15×15×15 k-mesh) on 4 vCPUs (AMD EPYC).", "r²SCAN single point (9 atoms, 9×9×9 k-mesh): 9 s on 4 vCPUs (AMD EPYC).", "Together these used 2.4 vCPU-minutes."]}}